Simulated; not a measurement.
{"material": "Bi2PdO4", "space_group": "I4cm (108)", "method": "Plane-wave PAW DFT in our DFT code, on a perfect, fully ordered crystal, which may really be disordered, or stable only at another pressure or temperature. The main method, r²SCAN, relaxed it at 0 K within its space group, and searched its primitive cell for a lower electronic or magnetic state. Its Fermi surface is in r²SCAN, PBEsol, LAK (the meta-GGA of Lebeda, Aschebrock and Kümmel), HSE06 and r²SCAN with spin–orbit coupling, all from that structure and any moments, with no further search. Spin–orbit coupling is left out unless it's named. The interpolated bands were cut into sheets at a row of energies, for a thermal mean at 295 K, and Chambers's formula was summed over the electrons' semiclassical orbits on them, without magnetic breakdown. Except in any section on phonons, the scattering isn't calculated. Every state is assumed to have either the same mean free path λ or the same relaxation time, whose size then cancels from the weak-field Hall coefficient.", "definitions": "The Hall tensor R is that of E = (R B) × J, and is negative for electrons. Its mean is a third of its trace. The Hall density is 1/|eR|, from that mean, and counts the carriers only for a single round pocket. ρλ is the resistivity times an equal path, and its mean is that of the mean conductivity. The Hall mobility is the size of the mean R over the mean resistivity, so in an anisotropic metal it mixes directions. It's left out where the anisotropy is extreme, or puts it above the mobility for every choice of axes. The ballistic conductance is per area of the named plane. x lies along a, y in the plane of a and b, and z at right angles to both.", "tests": "Our tests, as shares of a Hall tensor's largest component (or of 0.5e-10 m³/C, if that is more), for assumed scattering: in the main method, finer meshes and sheets moved about 4,000 metals' tensors at 0 K by a median 0.3%, about one in 100 by over 10%, and the worst by 56%. Our own sum over the triangles stands in for the orbits where the usual sheets failed, where ρλ differs over tenfold between directions, or where the tensors at 0 and 295 K lie very far apart. In PBEsol, VASP with BoltzTraP2 repeated 131 cells of up to 8 atoms within a median 2.5% for equal paths and 5% for equal times, though a tenth were over about 20% off, and the worst 73%. The finer settings moved the mean transverse magnetoresistance at 100 T nm by a median 0.3% of itself and up to 20%, where it's over 0.001%. HSE06's k-mesh is twice as coarse as the others', and neither it nor the phonons' meshes were tested.", "lab_check": "Our Hall coefficients missed their lab check, which was fixed beforehand for equal paths. In 15 nonmagnetic compounds at room temperature, two of them silicides and none an aluminide, the main method's differed from the measured ones by a median 59%, with one sign wrong, and 5 of 14 elements' signs were wrong too. For equal times the compounds' differed by 57%, with no sign wrong. With the phonons' own scattering they differed by 39%, with no sign wrong, in the 14 that gave a value. Most of the measurements are of films or were read off figures, and three doubtful ones were left out. Other studies of three of our worst misses, which we looked for only afterwards, differ from those used by up to tenfold and lie nearer to ours, so these figures may overstate our errors up to twofold.", "doubts": ["Some of these results are doubtful; see the notes after them."], "with_the_phonons'_scattering": "Its phonons weren't calculated, so its stability is unchecked too.", "Hall_coefficient_at_295_K_for_assumed_scattering_1e-10_m3_C": {"r²SCAN": {"equal_mean_free_paths": {"field along a": 11.9, "field along c": -59.1, "mean": -11.8}, "equal_relaxation_times": {"field along a": 14.2, "field along c": -55.7, "mean": -9.14}}, "PBEsol": {"equal_mean_free_paths": {"field along a": 9.43, "field along c": -36.8, "mean": -5.96}, "equal_relaxation_times": {"field along a": 12.0, "field along c": -34.6, "mean": -3.55}}, "LAK": {"equal_mean_free_paths": {"field along a": 9.45, "field along c": -74.0, "mean": -18.4}, "equal_relaxation_times": {"field along a": 12.9, "field along c": -75.8, "mean": -16.6}}, "r²SCAN with spin–orbit coupling": {"equal_mean_free_paths": {"field along a": 14.5, "field along c": -59.8, "mean": -10.3}, "equal_relaxation_times": {"field along a": 16.6, "field along c": -55.1, "mean": -7.29}}}, "no_result": {"HSE06": "It has a gap, or at least no Fermi surface that could be resolved at 0 K."}, "its_mean_for_equal_paths": {"sign": "All 4 methods with a value have it negative, though they share that assumption.", "range_across_methods_1e-10_m3_C": 12.4, "as_percent_of_their_mean_size": 110.0}, "from_that_mean": {"r²SCAN": {"sign": "as of electrons", "Hall_density_1e22_per_cm3": 0.529, "Hall_density_per_atom": 0.0873, "Hall_mobility_for_each_nm_of_path_cm2_V_s": 1.68}, "PBEsol": {"sign": "as of electrons", "Hall_density_1e22_per_cm3": 1.05, "Hall_density_per_atom": 0.173, "Hall_mobility_for_each_nm_of_path_cm2_V_s": 1.12}, "LAK": {"sign": "as of electrons", "Hall_density_1e22_per_cm3": 0.34, "Hall_density_per_atom": 0.0561, "Hall_mobility_for_each_nm_of_path_cm2_V_s": 2.06}, "r²SCAN with spin–orbit coupling": {"sign": "as of electrons", "Hall_density_1e22_per_cm3": 0.609, "Hall_density_per_atom": 0.101, "Hall_mobility_for_each_nm_of_path_cm2_V_s": 1.42}}, "by_band_in_r²SCAN_for_equal_paths": {"about": "The bands near the Fermi level, upwards in energy, but for those with next to no part. Two that a screw axis sticks together on a face of the zone count as one.", "bands": [{"percent_of_the_conductivity": 49.3, "part_of_the_mean_Hall_coefficient_1e-10_m3_C": 17.3}, {"percent_of_the_conductivity": 50.7, "part_of_the_mean_Hall_coefficient_1e-10_m3_C": -29.1}]}, "magnetoresistance": {"about": "The rise of the resistivity in a field, in % and to no finer than 0.001, for equal paths. It depends only on the field times the path. A mean is over fields and currents along x, y and z. These values have no lab check.", "transverse_mean": {"r²SCAN": {"100 T nm": 1.0, "1000 T nm": 47.0}, "PBEsol": {"100 T nm": 1.1, "1000 T nm": 41.0}, "LAK": {"100 T nm": 0.72, "1000 T nm": 49.0}, "r²SCAN with spin–orbit coupling": {"100 T nm": 1.1, "1000 T nm": 50.0}}, "longitudinal_mean": {"r²SCAN": {"100 T nm": 0.37, "1000 T nm": 4.2}, "PBEsol": {"100 T nm": 0.45, "1000 T nm": 5.7}, "LAK": {"100 T nm": 0.095, "1000 T nm": 1.5}, "r²SCAN with spin–orbit coupling": {"100 T nm": 0.32, "1000 T nm": 5.0}}, "in_r²SCAN_at_100_T_nm": {"field along x": {"current along x": 0.55, "current along y": 1.5, "current along z": 1.1}, "field along y": {"current along x": 1.5, "current along y": 0.55, "current along z": 1.1}, "field along z": {"current along x": 0.52, "current along y": 0.52, "current along z": 0.005}}}, "Fermi_surface": {"r²SCAN": {"rho_lambda_1e-16_ohm_m2": {"along a": 76.6, "along c": 60.7, "mean": 70.5}, "mean_speed_1e5_m_s": 3.33, "ballistic_conductance_1e15_S_m2": {"(001)": 0.112, "(100)": 0.0977, "(110)": 0.0975, "(101)": 0.112, "(111)": 0.113}}, "PBEsol": {"rho_lambda_1e-16_ohm_m2": {"along a": 56.7, "along c": 47.8, "mean": 53.4}, "mean_speed_1e5_m_s": 3.64, "ballistic_conductance_1e15_S_m2": {"(001)": 0.142, "(100)": 0.13, "(110)": 0.131, "(101)": 0.146, "(111)": 0.148}}, "LAK": {"rho_lambda_1e-16_ohm_m2": {"along a": 102.0, "along c": 71.4, "mean": 89.2}, "mean_speed_1e5_m_s": 3.04, "ballistic_conductance_1e15_S_m2": {"(001)": 0.0937, "(100)": 0.0752, "(110)": 0.0753, "(101)": 0.0914, "(111)": 0.0901}}, "r²SCAN with spin–orbit coupling": {"rho_lambda_1e-16_ohm_m2": {"along a": 77.5, "along c": 63.3, "mean": 72.1}, "mean_speed_1e5_m_s": 3.17, "ballistic_conductance_1e15_S_m2": {"(001)": 0.107, "(100)": 0.0958, "(110)": 0.0958, "(101)": 0.109, "(111)": 0.11}}}, "at_0_K": {"Hall_coefficient_1e-10_m3_C": {"r²SCAN": {"equal_mean_free_paths": {"field along a": 12.3, "field along c": -60.6, "mean": -12.0}, "equal_relaxation_times": {"field along a": 14.7, "field along c": -56.4, "mean": -8.99}}, "PBEsol": {"equal_mean_free_paths": {"field along a": 9.77, "field along c": -36.3, "mean": -5.59}, "equal_relaxation_times": {"field along a": 12.6, "field along c": -34.6, "mean": -3.15}}, "LAK": {"equal_mean_free_paths": {"field along a": 8.81, "field along c": -74.4, "mean": -18.9}, "equal_relaxation_times": {"field along a": 13.3, "field along c": -77.4, "mean": -16.9}}, "HSE06": "It has a gap, or at least no Fermi surface that could be resolved at 0 K.", "r²SCAN with spin–orbit coupling": {"equal_mean_free_paths": {"field along a": 14.8, "field along c": -59.8, "mean": -10.1}, "equal_relaxation_times": {"field along a": 17.5, "field along c": -55.9, "mean": -6.97}}}, "largest_change_of_a_component_with_finer_meshes_and_sheets_in_r²SCAN": {"equal_mean_free_paths": {"1e-10_m3_C": 0.04, "percent_of_the_largest_component": 0.1}, "equal_relaxation_times": {"1e-10_m3_C": 0.044, "percent_of_the_largest_component": 0.1}}}, "copper_calculated_likewise": {"Hall_coefficient_at_295_K_1e-10_m3_C": {"with_the_phonons'_scattering": {"r²SCAN": -0.399, "PBEsol": -0.389, "RPBE": -0.477}, "equal_mean_free_paths": {"r²SCAN": -0.357, "PBEsol": -0.358, "LAK": -0.35, "HSE06": -0.375}, "equal_relaxation_times": {"r²SCAN": -0.452, "PBEsol": -0.453, "LAK": -0.444, "HSE06": -0.472}}, "transverse_magnetoresistance_at_100_T_nm_percent": {"r²SCAN": 0.027, "PBEsol": 0.027, "LAK": 0.027, "HSE06": 0.028}}, "structure_in_r²SCAN": {"conventional_cell": {"lengths_A": [9.0804, 9.0804, 5.6088], "angles_deg": [90.0, 90.0, 90.0]}, "primitive_vectors_A": [[-4.5402, 4.5402, 2.8044], [4.5402, -4.5402, 2.8044], [4.5402, 4.5402, -2.8044]], "fractional_sites": [["Bi", 0.6719, 0.1719, 0.844], ["Bi", 0.3279, 0.8279, 0.156], ["Bi", 0.1719, 0.3279, 0.5], ["Bi", 0.8279, 0.6719, 0.5], ["Pd", 0.2037, 0.2037, 0.0], ["Pd", 0.7037, 0.7037, 0.0], ["O", 0.3812, 0.3081, 0.3051], ["O", 0.0029, 0.076, 0.6949], ["O", 0.3081, 0.0029, 0.9269], ["O", 0.076, 0.3812, 0.0731], ["O", 0.5029, 0.8081, 0.9269], ["O", 0.8812, 0.576, 0.0731], ["O", 0.576, 0.5029, 0.6949], ["O", 0.8081, 0.8812, 0.3051]]}, "notes_on_the_results": {"doubts": ["It has a gap, or nearly one, in HSE06, so it may be no metal. A hybrid's coarse mesh can open a false gap."]}, "run_times": ["relaxation of the crystal in our DFT code, with no result as it ran out of memory: 1,607 s on 32 vCPUs (Intel Xeon).", "r²SCAN relaxation of the crystal, with a search for lower electronic states, in our DFT code (14 atoms): 117 s on one H100.", "r²SCAN Fermi sheets at 295 K, with their orbits in a magnetic field, in our DFT code (14 atoms): 328 s on 16 vCPUs (Intel Xeon).", "r²SCAN Fermi sheets at 0 K, with their orbits in a magnetic field, in our DFT code, 2 runs (14 atoms): 55 to 158 s each on 16 vCPUs (AMD EPYC 9755, Intel Xeon).", "PBEsol Fermi sheets at 295 K, with their orbits in a magnetic field, in our DFT code (14 atoms): 98 s on 16 vCPUs (Intel Xeon).", "PBEsol Fermi sheets at 0 K, with their orbits in a magnetic field, in our DFT code (14 atoms): 84 s on 16 vCPUs (Intel Xeon).", "LAK Fermi sheets at 295 K, with their orbits in a magnetic field, in our DFT code (14 atoms): 57 s on 16 vCPUs (AMD EPYC).", "LAK Fermi sheets at 0 K, with their orbits in a magnetic field, in our DFT code (14 atoms): 48 s on 16 vCPUs (AMD EPYC).", "HSE06 Fermi sheets at 295 K, with their orbits in a magnetic field, in our DFT code (14 atoms): 308 s on 16 vCPUs (AMD EPYC).", "HSE06 Fermi sheets at 0 K, with their orbits in a magnetic field, in our DFT code (14 atoms): 434 s on 16 vCPUs (Intel Xeon).", "r²SCAN with spin–orbit coupling Fermi sheets at 295 K, with their orbits in a magnetic field, in our DFT code (14 atoms): 214 s on 16 vCPUs (AMD EPYC).", "r²SCAN with spin–orbit coupling Fermi sheets at 0 K, with their orbits in a magnetic field, in our DFT code (14 atoms): 232 s on 16 vCPUs (Intel Xeon)."]}